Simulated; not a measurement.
{"formula": "SrCa7Mn8O21", "space_group": "P1", "property": "magnetic ground state among collinear orders", "method": {"name": "r²SCAN+U (U = 1.7 eV on Mn)", "program": "dft", "known_error": "On oxides and halides with a U in our tests, it told rightly whether a magnet has a net moment or is an antiferromagnet in 158 of 184, missed measured ordered moments by 0.3 μB on average, and gave an order to 10 of 11 that really have none. Its competing phases and elements may have used any of our builds. Put on one zero, their energies agreed within 0.13 meV per atom in nine of ten, but about one magnetic run in fifty ended in another state."}, "notes": ["The moments are spins alone, and a site's is that within a sphere whose radius is about 0.4 of its atom's shortest bond.", "A label such as Mn1 counts that element's sites, in the structure's order.", "The polarisation is averaged over about 0.1 eV."], "caution": "Some of these results are doubtful; see the notes after them.", "values": {"magnetic_order": "ferromagnetic", "kind_of_order_is_decided_in_this_method": false, "net_moment_μB_per_formula_unit": 30.0, "magnetisation_T": 0.8, "site_moments_μB": {"Mn1": 3.14, "Mn2": 3.15, "Mn3": 2.98, "Mn4": 3.3, "Mn5": 3.14, "Mn6": 3.01, "Mn7": 3.27, "Mn8": 3.23, "O13": 0.1, "O19": 0.1}, "spin_polarisation_at_fermi_level_percent": 100, "whole_band_gap_of_the_insulating_spin_eV": 2.89, "list_of_orders": [{"order": "parallel spins", "energy_meV_per_magnetic_atom": 0}, {"order": "spins opposed in none of the Mn4–Mn5 pairs at 3.42 Å, none of the Mn2–Mn6 pairs at 3.66 Å, all of the Mn6–Mn7 pairs at 3.70 Å, none of the Mn1–Mn2 pairs at 3.70 Å, all of the Mn1–Mn7 pairs at 3.72 Å and none of the Mn3–Mn4 pairs at 3.76 Å", "energy_meV_per_magnetic_atom": 0.8}, {"order": "spins opposed in none of the Mn4–Mn5 pairs at 3.42 Å, none of the Mn2–Mn6 pairs at 3.66 Å, none of the Mn6–Mn7 pairs at 3.70 Å, none of the Mn1–Mn2 pairs at 3.70 Å, all of the Mn1–Mn7 pairs at 3.72 Å and none of the Mn3–Mn4 pairs at 3.76 Å", "energy_meV_per_magnetic_atom": 5.9}, {"order": "spins opposed in all of the Mn4–Mn5 pairs at 3.42 Å, all of the Mn2–Mn6 pairs at 3.66 Å, all of the Mn6–Mn7 pairs at 3.70 Å, all of the Mn1–Mn2 pairs at 3.70 Å, all of the Mn1–Mn7 pairs at 3.72 Å and all of the Mn3–Mn4 pairs at 3.76 Å", "energy_meV_per_magnetic_atom": 101}]}, "structure": {"cell": {"a": 7.513, "b": 7.508, "c": 7.771, "alpha": 89.99, "beta": 86.58, "gamma": 89.75}, "sites": [["Sr", "1a", -0.0028, 0.0006, 0.0042], ["Ca", "1a", 0.0312, 0.9949, 0.5205], ["Ca", "1a", 0.4874, 0.5007, 0.0287], ["Ca", "1a", 0.4854, 0.9728, 0.0181], ["Ca", "1a", 0.486, 0.4902, 0.516], ["Ca", "1a", 0.5004, 0.9635, 0.4942], ["Ca", "1a", 1.0037, 0.507, 1.0093], ["Ca", "1a", 0.9976, 0.5166, 0.5051], ["Mn", "1a", 0.2396, 0.2471, 0.2682], ["Mn", "1a", 0.2551, 0.7402, 0.2664], ["Mn", "1a", 0.2545, 0.7423, 0.7623], ["Mn", "1a", 0.2735, 0.2429, 0.7563], ["Mn", "1a", 0.7283, 0.2489, 0.7633], ["Mn", "1a", 0.7433, 0.7418, 0.2553], ["Mn", "1a", 0.7461, 0.2491, 0.2464], ["Mn", "1a", 0.7602, 0.747, 0.7488], ["O", "1a", 0.0073, 0.6984, 0.7726], ["O", "1a", 0.1904, 0.4992, 0.2379], ["O", "1a", 0.194, 0.2793, 0.5297], ["O", "1a", 0.239, 0.7207, 0.5107], ["O", "1a", 0.2191, 0.9946, 0.7403], ["O", "1a", 0.2999, 0.4938, 0.7924], ["O", "1a", 0.2486, 0.766, 0.0211], ["O", "1a", 0.2758, 0.2182, 0.0054], ["O", "1a", 0.2774, 0.9923, 0.2922], ["O", "1a", 0.4934, 0.2996, 0.2686], ["O", "1a", 0.5008, 0.697, 0.2744], ["O", "1a", 0.5098, 0.7858, 0.7449], ["O", "1a", 0.526, 0.2126, 0.6475], ["O", "1a", 0.6987, 0.9974, 0.228], ["O", "1a", 0.7463, 0.7196, 0.0122], ["O", "1a", 0.7365, 0.4898, 0.6949], ["O", "1a", 0.8058, 0.01, 0.7565], ["O", "1a", 0.8014, 0.4976, 0.2833], ["O", "1a", 0.796, 0.2864, 0.9857], ["O", "1a", 0.8083, 0.7843, 0.4806], ["O", "1a", 0.9879, 0.1895, 0.2816]], "relaxed_in": "r²SCAN+U (U = 1.7 eV on Mn)", "starting_structure": "a calculated one from the Materials Project"}, "ground_state": {"method": "r²SCAN+U", "program": "dft", "energy_above_hull_meV_per_atom": 95}, "notes_on_the_results": {"notes": ["By their coarse meshes of k-points, the list's energies can be several meV off.", "The magnetic order is undecided, since the lowest states are too close to rank with confidence. One of them has a net moment of 22.0 μB per formula unit, and the values are for another. The pairs that O bridges at over 140° are Mn–O–Mn at 3.66 to 3.97 Å (148 to 169°).", "This is the lowest state found from 49 collinear starts. The list's distances and energies, per Mn, are from rougher runs with fewer k-points, on the structure relaxed from parallel spins. With the two compared states relaxed and with the full k-points, the best other state (spins opposed in none of the Mn4–Mn5 pairs at 3.42 Å, all of Mn2–Mn6 at 3.66 Å, all of Mn6–Mn7 at 3.70 Å, none of Mn1–Mn2 at 3.70 Å, none of Mn1–Mn7 at 3.72 Å and none of Mn3–Mn4 at 3.76 Å) lies 0.5 meV per Mn higher. The list leaves out further states, from +7.5 up.", "The best other state, which lay at +44 meV per Mn in the rougher runs, has relaxed into a structure that differs from the ground state's by a strain of up to 2.2% and shifts of up to 0.19 Å. A start with parallel spins that is relaxed from there reaches no clearly lower form.", "The electrons with a U may settle in several states, and this is the lowest that a search found in this cell.", "It is a half-metal, with its gap in the minority spin.", "The crystal comes out as a metal with its U, which suits insulators: a U favours moments, and an order of charges or orbitals that would open a gap can be missed."]}}